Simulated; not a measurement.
{"material": "amorphous Si₅₈N₄₂ at 2.911 g/cm³", "family": "covalent amorphous films", "design": {"base": "Si", "second": "N", "second_percent": 42, "third": null, "third_percent": 0, "fourth": null, "fourth_percent": 0, "packing": 105}, "nominal_atomic_percent": {"N": 42.0, "Si": 58.0}, "method": "One cell of this glass, which learned potentials quenched from the melt and DFT then relaxed. One cell's values scatter about the glass's. Springs hindered gas molecules from forming while it was hot, and where there is Si they also hinder any O from bonding to C or H. The density is an input. So fast a quench leaves far more dangling bonds than a real film has, and the composition may really crystallise or unmix. VASP then calculated the cells in r²SCAN+rVV10 at one k-point, without spin. A cell counts as relaxed if no force is over 0.15 eV/Å. A learned potential proposes how the ions follow a strain or a field, and directions in which it slides are pinned. That can leave one cell's modulus a fifth too high. The moduli are Voigt's averages, an upper bound. Neighbours are counted within 0.4 Å of the sum of their covalent radii but not across four-membered rings, and their means are over the atoms other than hydrogen. The mean bond length averages each kind of bond's median, and leaves out bonds to hydrogen. The formation energy is from the elements' crystals and molecules, whose runs had their own cutoff and k-meshes, with no correction. The electrons' responses are plain r²SCAN's. The spectrum is of independent electrons on a finer mesh, with the empty bands raised by HSE06's shift. The index is at 633 nm, from ε∞ in a finite field, with that spectrum's dispersion. A defect's absorption can pull a cell's index below √ε∞.", "check_against_measurements": {"summary": "Against measurements on deposited films, at their measured densities, this method's mean error, and its root-mean-square error in a change, were: Young's modulus 15% high and 31% (9 cases, and 4 with no value); index 31% high and 76% (10 cases, and 7 with no value); dielectric constant κ 4% low and 23% (13 cases, and 1 with no value). Over amorphous materials of all sorts, they were 1% high and 2% for 50 bond lengths, and 1% high and 13% for 53 coordination numbers. The index did no better than predicting no change. No formation energy or thermal conductivity was compared.", "properties": {"Young's modulus": {"bar": "missed, with an error in a change of 31%, against a bar of 22% and 143% for predicting no change", "least_change_taken_as_resolved": "37%"}, "dielectric constant κ": {"bar": "missed, with an error in a change of 23%, against a bar of 15% and 40% for predicting no change", "least_change_taken_as_resolved": "27%"}, "mean bond length": {"bar": "missed, with an error in a change of 2.7% among films, against a bar of 2% and 22% for predicting no change", "least_change_taken_as_resolved": "4%"}, "mean coordination number": {"bar": "missed, with an error in a change of 13% (15% among films), against a bar of 10% and 69% for predicting no change", "least_change_taken_as_resolved": "17%"}}, "failed": {"refractive index": "an error in a change of 76%, against a bar of 3.5% and 18% for predicting no change"}}, "atoms_in_the_cell": {"N": 42, "Si": 58}, "density_g_per_cm3": 2.911, "youngs_modulus_gpa": 221.383, "mean_coordination": 3.66, "mean_bond_length_angstrom": 1.933, "formation_energy_ev_per_atom": -0.657, "pressure_gpa": 0.925, "bulk_modulus_gpa": 138.999, "shear_modulus_gpa": 89.661, "hse06_gap_between_levels_at_gamma_ev": 0.557, "failures": ["It gave no response to a field. The electrons didn't reach self-consistency."], "structure_from_the_learned_potential": {"cubic_cell_side_angstrom": 10.814, "positions_angstrom": {"N": [[0.315, 0.058, 3.278], [5.766, 3.125, 4.583], [9.346, 9.616, 7.744], [5.489, 7.428, 2.267], [2.178, 2.324, 5.768], [10.708, 7.239, 6.099], [2.958, 7.296, 3.576], [0.537, 0.243, 9.488], [10.155, 7.556, 8.909], [0.505, 6.633, 0.385], [2.853, 4.978, 10.369], [1.298, 5.064, 4.763], [3.137, 7.36, 0.805], [0.228, 7.368, 3.268], [3.914, 9.65, 1.93], [9.778, 9.652, 5.163], [9.945, 0.867, 0.884], [9.63, 8.892, 1.371], [10.102, 3.745, 2.026], [9.673, 2.141, 4.658], [5.925, 0.471, 3.219], [8.591, 4.835, 4.01], [8.94, 6.181, 1.559], [7.858, 2.265, 6.819], [10.625, 1.596, 7.191], [2.89, 9.602, 10.051], [1.152, 2.88, 0.283], [7.168, 10.33, 5.512], [9.704, 4.38, 6.376], [3.122, 0.642, 3.752], [1.61, 2.674, 3.11], [2.579, 0.852, 7.945], [1.384, 9.175, 7.569], [4.534, 0.623, 6.101], [1.816, 5.163, 2.129], [1.655, 3.413, 8.445], [1.78, 0.449, 1.22], [9.453, 5.006, 9.948], [8.637, 0.003, 3.118], [8.765, 1.168, 9.22], [4.786, 9.249, 4.527], [7.748, 2.564, 2.684]], "Si": [[0.266, 5.454, 6.139], [6.067, 8.086, 0.564], [6.213, 5.94, 10.472], [3.216, 10.586, 0.63], [7.87, 5.928, 2.882], [7.369, 1.777, 8.412], [1.98, 9.381, 5.876], [9.121, 4.603, 0.803], [10.748, 8.285, 7.516], [6.151, 2.199, 3.173], [8.4, 0.871, 0.086], [3.781, 7.944, 2.218], [2.256, 3.547, 4.497], [10.04, 0.465, 8.379], [0.152, 8.405, 4.745], [8.676, 8.481, 9.07], [5.67, 5.442, 2.124], [9.111, 3.277, 3.388], [7.199, 10.219, 3.731], [8.404, 9.31, 6.159], [1.566, 6.213, 3.477], [1.434, 5.117, 8.056], [5.754, 0.282, 9.179], [4.295, 1.232, 7.709], [2.434, 3.314, 10.011], [2.099, 6.039, 0.687], [6.773, 7.863, 3.559], [10.261, 7.304, 1.661], [3.928, 8.166, 10.137], [1.708, 0.967, 2.86], [7.963, 5.105, 9.01], [0.971, 3.634, 1.868], [6.305, 3.549, 9.532], [7.286, 7.154, 5.967], [5.366, 8.972, 8.149], [9.933, 10.443, 2.06], [6.951, 7.201, 8.327], [9.501, 2.625, 6.319], [2.923, 0.722, 5.46], [4.431, 10.478, 3.33], [5.016, 6.26, 5.716], [0.635, 1.174, 0.168], [3.703, 5.415, 7.37], [4.09, 5.94, 9.504], [7.505, 2.872, 0.965], [6.613, 3.385, 6.118], [8.145, 9.274, 0.376], [3.657, 7.979, 5.047], [1.508, 2.107, 7.359], [5.499, 10.018, 5.995], [4.633, 4.449, 4.179], [4.256, 1.689, 10.562], [10.746, 6.139, 9.651], [5.196, 3.175, 1.243], [4.894, 3.471, 7.677], [1.937, 10.287, 8.793], [9.811, 0.413, 4.31], [8.204, 5.041, 5.687]]}}, "structure_relaxed_by_dft": {"cubic_cell_side_angstrom": 10.814, "positions_angstrom": {"N": [[0.323, 0.075, 3.291], [5.76, 3.103, 4.599], [9.364, 9.626, 7.75], [5.51, 7.47, 2.282], [2.191, 2.324, 5.775], [10.716, 7.231, 6.095], [2.955, 7.305, 3.588], [0.539, 0.248, 9.494], [10.175, 7.556, 8.905], [0.519, 6.621, 0.374], [2.891, 4.956, 10.369], [1.306, 5.065, 4.766], [3.148, 7.345, 0.824], [0.226, 7.369, 3.264], [3.89, 9.651, 1.935], [9.789, 9.652, 5.178], [9.946, 0.896, 0.895], [9.635, 8.905, 1.362], [10.075, 3.736, 1.992], [9.647, 2.152, 4.667], [5.921, 0.471, 3.233], [8.602, 4.846, 4.001], [8.958, 6.175, 1.533], [7.839, 2.269, 6.835], [10.623, 1.6, 7.186], [2.856, 9.573, 10.054], [1.164, 2.884, 0.29], [7.186, 10.347, 5.518], [9.684, 4.395, 6.384], [3.123, 0.646, 3.757], [1.584, 2.681, 3.123], [2.576, 0.841, 7.943], [1.385, 9.187, 7.544], [4.522, 0.609, 6.128], [1.811, 5.159, 2.131], [1.666, 3.389, 8.466], [1.767, 0.442, 1.221], [9.448, 5.002, 9.9], [8.653, 0.005, 3.127], [8.78, 1.189, 9.226], [4.772, 9.26, 4.531], [7.726, 2.579, 2.673]], "Si": [[0.272, 5.453, 6.147], [6.059, 8.12, 0.564], [6.252, 6.001, 10.489], [3.203, 10.571, 0.628], [7.895, 5.964, 2.876], [7.36, 1.778, 8.44], [1.988, 9.376, 5.867], [9.088, 4.6, 0.769], [10.755, 8.286, 7.508], [6.137, 2.197, 3.172], [8.401, 0.882, 0.093], [3.789, 7.944, 2.235], [2.283, 3.553, 4.487], [10.047, 0.478, 8.387], [0.159, 8.406, 4.736], [8.712, 8.505, 9.088], [5.704, 5.461, 2.103], [9.094, 3.278, 3.374], [7.207, 10.232, 3.722], [8.409, 9.304, 6.171], [1.575, 6.215, 3.476], [1.447, 5.089, 8.07], [5.779, 0.191, 9.138], [4.292, 1.229, 7.734], [2.47, 3.28, 10.029], [2.115, 6.02, 0.686], [6.812, 7.909, 3.544], [10.267, 7.308, 1.647], [3.897, 8.135, 10.161], [1.712, 0.978, 2.86], [7.941, 5.12, 8.968], [0.951, 3.639, 1.869], [6.338, 3.558, 9.557], [7.233, 7.164, 5.91], [5.283, 8.92, 8.059], [9.95, 10.459, 2.061], [6.962, 7.243, 8.352], [9.485, 2.636, 6.328], [2.921, 0.718, 5.464], [4.428, 10.473, 3.326], [4.994, 6.224, 5.738], [0.628, 1.187, 0.172], [3.688, 5.393, 7.393], [4.136, 5.927, 9.512], [7.429, 2.87, 0.953], [6.603, 3.381, 6.124], [8.153, 9.305, 0.377], [3.672, 7.974, 5.064], [1.505, 2.102, 7.361], [5.516, 10.025, 5.981], [4.642, 4.432, 4.124], [4.301, 1.626, 10.566], [10.757, 6.129, 9.642], [5.107, 3.151, 1.283], [4.892, 3.449, 7.727], [1.926, 10.279, 8.789], [9.813, 0.421, 4.324], [8.185, 5.053, 5.673]]}}, "run_times": ["melt and quenches on learned NEPs in LAMMPS, and an anneal on PET-MAD-S 1.6, 6 runs (100 atoms): 4,656 to 5,202 s each on 4 vCPUs (AMD EPYC).", "r²SCAN+rVV10 relaxation in VASP, 6 runs (100 atoms): 288 to 793 s each on 16 vCPUs (AMD EPYC, Intel Xeon).", "r²SCAN response to a field in VASP, with no result, 2 runs: 4,531 to 4,797 s each on 16 vCPUs (AMD EPYC).", "r²SCAN+rVV10 elastic constants in VASP, 6 runs (100 atoms): 464 to 819 s each on 16 vCPUs (AMD EPYC, Intel Xeon).", "HSE06 levels in VASP, 4 runs (100 atoms): 90 to 127 s each on 16 vCPUs (AMD EPYC).", "r²SCAN optical spectrum in VASP, 4 runs (100 atoms): 359 to 526 s each on 16 vCPUs (AMD EPYC).", "r²SCAN response to a field in VASP, 2 runs (100 atoms): 1,517 to 1,971 s each on 16 vCPUs (AMD EPYC).", "r²SCAN+rVV10 force constants in VASP, 2 runs (100 atoms): 489 to 763 s each on 16 vCPUs (AMD EPYC)."]}